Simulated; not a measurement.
{"property": "hyperfine couplings of a paramagnetic defect, as ESR and ENDOR would see them", "host": "β-Si₃N₄", "formula": "Si3N4", "defect": "Si on a site of N next to a vacancy of N", "symbol": "Si_N–v_N", "charge": -3, "spin_S": "1/2", "lies_on": "site 2 of N's 2 kinds (3 Si at a mean 1.74 Å in the crystal) and site 2 of N's 2 kinds (3 Si at a mean 1.74 Å in the crystal)", "method": "Every coupling is calculated by DFT, and not measured, in the plane-wave PAW program VASP 6.6.1 (a patched build), with the tensors as in Szász, Hornos, Marsman and Gali (Phys. Rev. B 88, 075202). Each is under its method's name: the screened hybrid HSE06; DD-PBE0, an unscreened hybrid with a share of 1/ε∞ = 0.248 of exact exchange (with ε∞ from r²SCAN in our DFT code); the meta-GGA r²SCAN; or the GGA PBEsol. With less exact exchange a trapped carrier tends to spread further. The cell has 168 sites, on r²SCAN's lattice from our DFT code, with the Γ point alone, a cutoff of 400 eV and the PAW files N and Si_GW. The starting structure and the spin came from an earlier search over sites, shapes and spins, in r²SCAN and HSE06 in our DFT code. HSE06 relaxed it at that spin, aiming at forces under 0.05 eV/Å. Each method was then made self-consistent at that one structure and spin, from HSE06's orbitals. The contact term includes VASP's perturbative term for the core's polarisation at N, which VASP finds with a GGA's potential in every method. It leaves out the frozen core's polarisation at Si. The calculation is scalar-relativistic, with no spin–orbit coupling, and so has no g shift and no orbital term. It has no vibrations either. Nuclear spins, moments and abundances are from EasySpin's table, after Stone (IAEA INDC(NDS)-0658 and 0650).", "lab_check": "For nuclei other than transition-metal guests' own, the method passed its check against 73 measured couplings of 45 centres: HSE06's median error in a coupling's size was 7%, with 65 within 30%. DD-PBE0's was 7%, r²SCAN's 10% and PBEsol's 19%. HSE06's median error in 16 measured quadrupole couplings' sizes was 8%, and 58 of 71 centres had the point group of their source's model. Signs weren't checked, and many of the measured values were read from abstracts or from others' tables. Another 8 measured centres have no finished calculation.", "known_error": "In tests in HSE06 on a few centres, the largest coupling of the atom with the most spin changed by up to 7% in a cell twice as large (5 centres, in SiC, AlN, Si₃N₄ and HfO₂), by up to 3% with a higher cutoff and finer grids (9 centres), and by under 1% when relaxed further (10). In the first two of those tests, weaker couplings changed by up to 11% and 6%. All of those were at the Γ point. For five more centres in smaller cells of InGaZnO₄, In₂O₃ and ZnO, three of them at a mean-value point, the higher cutoff and finer grids changed none by over 4%. In narrower gaps the spin reaches further, and the errors are larger: for Se⁺ in Si, in PBEsol, 512 sites on a mesh changed the nearest Si's coupling by about 20%, and a weaker one by over a factor of two. Each PAW file was tested on a few small radicals or free ions, against all-electron X2C in PySCF in the same functional, with the coupling's operator by our own code. Each isotope below has VASP's error in a for the worst test with s-like spin, and for the worst with pure p or d spin, whose a comes from polarisation alone, where there was such a test. Those errors are percentages of the all-electron HSE06 value, and a positive one lies on the side away from zero. With p or d spin, much of r²SCAN's and PBEsol's difference from HSE06 in a is this error in the core's treatment, so b and the atoms' spins compare the functionals more fairly. The field gradients weren't tested in that way. Quadrupole couplings of B, Zn, Ga, Ge and In may be somewhat off. Searching 61 defects again, with three times the random moves, found a lower state at 7 of their 183 stable charges (4%).", "definitions": "Couplings are for H = S·A·I, with the state's whole spin S, and include the sign of the isotope's magnetic moment. The isotropic part a is the contact term. The axial part b is half of the dipolar principal value of largest size, so an axial tensor has a + 2b along its axis and a − b across it. At g = 2, 28.0 MHz splits a line by 1 mT. Vzz is the electric field gradient's principal value of largest size, and η is |Vxx − Vyy|/|Vzz|. In the methods other than HSE06, b and Vzz are from the principal values whose axes lie nearest to HSE06's. An atom's spin is the net spin, in electrons, of all the space that is nearer to it than to any other atom, so a vacancy's is shared among its neighbours. The parts by angular momentum are those within its PAW sphere, which misses much of a diffuse orbital and can take in some of a neighbour's. Places are in Å from the defect's middle. They and the axes are in the Cartesian frame of the primitive cell below. A small v is a vacancy.", "structure_in_HSE06": {"in_words": "One Si lies between the sites, with 4 Si at 2.18 to 2.55 Å and 1 N at 2.81 Å. A 3-fold site of N is empty, 2.23 Å from the Si. A 3-fold site of N is empty, 1.15 Å from the Si. The two empty sites are 2.81 Å apart. Of the host's other atoms, these have drawn together: Si–Si from 3.05 to 2.34 Å. A host's atom between the sites, with an empty site beside it, has sometimes just swung aside, with its bonds whole.", "atoms_as_element_x_y_z_spin": ["Si 0.29 -0.57 -0.33 0.04", "Si 1.16 1.61 2.11 0.22", "Si -0.73 0.51 1.27 0.18", "Si 1.30 1.77 -0.47 0.12", "Si -0.74 0.35 -2.05 0.05", "Si -0.62 -2.55 -0.49 0.01"]}, "spin_on_all_atoms_by_element": {"HSE06": {"N": 0.27, "Si": 0.73}, "DD-PBE0": {"N": 0.27, "Si": 0.73}, "r²SCAN": {"N": 0.28, "Si": 0.72}, "PBEsol": {"N": 0.29, "Si": 0.71}}, "isotopes": {"²⁹Si": {"I": "1/2", "γ/2π_MHz/T": -8.465, "natural_abundance_percent": 4.6832, "tests_on_radicals": {"with s-like spin": {"all_electron_a_in_HSE06_MHz": -416, "VASP's_error_percent": {"HSE06": 1, "r²SCAN": -5, "PBEsol": 2}}, "with pure p spin": {"all_electron_a_in_HSE06_MHz": -145, "VASP's_error_percent": {"HSE06": 3, "r²SCAN": -15, "PBEsol": 8}}, "VASP's_error_in_b_in_HSE06_percent": -1}}, "¹⁴N": {"I": "1", "γ/2π_MHz/T": 3.078, "Q_barn": 0.02044, "natural_abundance_percent": 99.632, "tests_on_radicals": {"with s-like spin": {"all_electron_a_in_HSE06_MHz": 127, "VASP's_error_percent": {"HSE06": 2, "r²SCAN": 13, "PBEsol": 5}}, "with pure p spin": {"all_electron_a_in_HSE06_MHz": 26.2, "VASP's_error_percent": {"HSE06": 6, "r²SCAN": 67, "PBEsol": 22}}, "VASP's_error_in_b_in_HSE06_percent": 3}}}, "about_the_shells": "No symmetry was imposed on the runs. The approximate point group has those of the crystal's operations that keep the nearby atoms within 0.07 Å (0.2 Å in a flexible network, if its bonds match), and the main spins and their couplings within 15%, in HSE06 or on a mesh if one was run. Spins and tensors are averaged over it, since the supercell and its k-point often have less symmetry than the defect. Where they split like nuclei by more than that, the group found is too low. A shell is the nuclei of one element that lie about as far from the defect's middle and whose principal values match within about 5% of the largest, by symmetry or by chance. Its values are their mean, and its place, neighbours and axis are those of one of them. Only the defect's own atoms, those with the most spin and the most strongly coupled are given, and none that lies nearly as close to the defect's image in the next cell. The values are for one frozen structure, whose spin can be gathered on fewer atoms than ESR finds. A real centre that hops or tunnels between like distortions shows their average, and one on another of the host's sites may differ.", "approximate_point_group": "C1", "shells": [{"nucleus": "²⁹Si", "count": 1, "role": "the defect's own", "place_Å": "0.29 -0.57 -0.33", "from_the_nearest_atom_with_the_most_spin_Å": 3.39, "neighbours": "3 Si at 2.18 to 2.20 Å", "spin_on_each_atom": {"HSE06": 0.042, "DD-PBE0": 0.042, "r²SCAN": 0.038, "PBEsol": 0.047}, "spin_in_its_sphere_in_HSE06": {"s": -0.002, "p": -0.005, "d": 0.011}, "isotropic_a_MHz": {"HSE06": 21.6, "DD-PBE0": 21.5, "r²SCAN": 18.1, "PBEsol": 11.5}, "axial_b_MHz": {"HSE06": 2.57, "DD-PBE0": 2.6, "r²SCAN": 2.7, "PBEsol": 1.66}, "principal_values_in_HSE06_MHz": [26.7, 19.8, 18.2], "axis_of_b_in_HSE06": "0.75 -0.50 0.42"}, {"nucleus": "²⁹Si", "count": 1, "role": "the one with the most spin in HSE06", "place_Å": "1.16 1.61 2.11", "neighbours": "3 N at 1.85 to 1.90 Å and 1 Si at 2.34 Å", "spin_on_each_atom": {"HSE06": 0.22, "DD-PBE0": 0.221, "r²SCAN": 0.22, "PBEsol": 0.201}, "spin_in_its_sphere_in_HSE06": {"s": 0.036, "p": 0.044, "d": 0.016}, "isotropic_a_MHz": {"HSE06": -334, "DD-PBE0": -334, "r²SCAN": -328, "PBEsol": -302}, "axial_b_MHz": {"HSE06": -17.3, "DD-PBE0": -17.4, "r²SCAN": -18.0, "PBEsol": -14.7}, "principal_values_in_HSE06_MHz": [-369, -321, -312], "axis_of_b_in_HSE06": "-0.25 0.63 0.73"}, {"nucleus": "²⁹Si", "count": 1, "place_Å": "-0.74 0.35 -2.05", "from_the_nearest_atom_with_the_most_spin_Å": 4.74, "neighbours": "3 N at 1.74 to 1.79 Å and 1 Si at 2.20 Å", "spin_on_each_atom": {"HSE06": 0.046, "DD-PBE0": 0.046, "r²SCAN": 0.049, "PBEsol": 0.046}, "spin_in_its_sphere_in_HSE06": {"s": 0.012, "p": 0.011, "d": 0.001}, "isotropic_a_MHz": {"HSE06": -110, "DD-PBE0": -111, "r²SCAN": -118, "PBEsol": -106}, "axial_b_MHz": {"HSE06": -4.46, "DD-PBE0": -4.48, "r²SCAN": -5.03, "PBEsol": -4.09}, "principal_values_in_HSE06_MHz": [-119, -106, -105], "axis_of_b_in_HSE06": "0.09 0.82 -0.57"}, {"nucleus": "²⁹Si", "count": 1, "place_Å": "-0.73 0.51 1.27", "from_the_nearest_atom_with_the_most_spin_Å": 2.34, "neighbours": "2 N at 1.79 to 1.83 Å and 2 Si at 2.18 to 2.34 Å", "spin_on_each_atom": {"HSE06": 0.183, "DD-PBE0": 0.183, "r²SCAN": 0.184, "PBEsol": 0.165}, "spin_in_its_sphere_in_HSE06": {"s": 0.01, "p": 0.035, "d": 0.018}, "isotropic_a_MHz": {"HSE06": -87.6, "DD-PBE0": -86.9, "r²SCAN": -81.1, "PBEsol": -80.4}, "axial_b_MHz": {"HSE06": -12.9, "DD-PBE0": -12.9, "r²SCAN": -13.3, "PBEsol": -11.2}, "principal_values_in_HSE06_MHz": [-113, -77.2, -72.2], "axis_of_b_in_HSE06": "0.08 0.99 -0.07"}, {"nucleus": "²⁹Si", "count": 1, "place_Å": "3.74 0.63 3.78", "from_the_nearest_atom_with_the_most_spin_Å": 3.23, "neighbours": "4 N at 1.71 to 1.75 Å", "spin_on_each_atom": {"HSE06": 0.017, "DD-PBE0": 0.017, "r²SCAN": 0.018, "PBEsol": 0.017}, "spin_in_its_sphere_in_HSE06": {"s": 0.005, "p": 0.007, "d": 0.002}, "isotropic_a_MHz": {"HSE06": -51.6, "DD-PBE0": -51.3, "r²SCAN": -54.0, "PBEsol": -54.8}, "axial_b_MHz": {"HSE06": -2.75, "DD-PBE0": -2.75, "r²SCAN": -2.86, "PBEsol": -2.63}, "principal_values_in_HSE06_MHz": [-57.1, -49.0, -48.7], "axis_of_b_in_HSE06": "0.15 -0.42 0.90"}, {"nucleus": "¹⁴N", "count": 1, "place_Å": "2.92 1.07 2.34", "from_the_nearest_atom_with_the_most_spin_Å": 1.86, "neighbours": "3 Si at 1.71 to 1.86 Å", "spin_on_each_atom": {"HSE06": 0.072, "DD-PBE0": 0.072, "r²SCAN": 0.073, "PBEsol": 0.069}, "spin_in_its_sphere_in_HSE06": {"s": 0.016, "p": 0.032}, "isotropic_a_MHz": {"HSE06": 51.8, "DD-PBE0": 51.9, "r²SCAN": 53.6, "PBEsol": 48.8}, "core's_part_of_a_in_HSE06_MHz": -1.4, "axial_b_MHz": {"HSE06": 2.4, "DD-PBE0": 2.42, "r²SCAN": 2.49, "PBEsol": 2.26}, "principal_values_in_HSE06_MHz": [56.6, 49.6, 49.3], "axis_of_b_in_HSE06": "0.90 0.17 0.40", "quadrupole_coupling_eQVzz/h_MHz": {"HSE06": -2.18, "DD-PBE0": -2.19, "r²SCAN": -2.13, "PBEsol": -2.04}, "η_in_HSE06": 0.23}, {"nucleus": "²⁹Si", "count": 1, "place_Å": "-3.83 0.61 0.90", "from_the_nearest_atom_with_the_most_spin_Å": 5.23, "neighbours": "4 N at 1.69 to 1.75 Å", "spin_on_each_atom": {"HSE06": 0.012, "DD-PBE0": 0.012, "r²SCAN": 0.013, "PBEsol": 0.012}, "spin_in_its_sphere_in_HSE06": {"s": 0.005, "p": 0.006, "d": 0.001}, "isotropic_a_MHz": {"HSE06": -50.4, "DD-PBE0": -50.2, "r²SCAN": -53.3, "PBEsol": -52.6}, "axial_b_MHz": {"HSE06": -2.2, "DD-PBE0": -2.21, "r²SCAN": -2.28, "PBEsol": -1.99}, "principal_values_in_HSE06_MHz": [-54.8, -48.3, -48.2], "axis_of_b_in_HSE06": "0.77 0.64 0.01"}, {"nucleus": "²⁹Si", "count": 1, "place_Å": "-0.62 -2.55 -0.49", "from_the_nearest_atom_with_the_most_spin_Å": 5.21, "neighbours": "3 N at 1.75 to 1.80 Å and 1 Si at 2.18 Å", "spin_on_each_atom": {"HSE06": 0.014, "DD-PBE0": 0.014, "r²SCAN": 0.015, "PBEsol": 0.017}, "spin_in_its_sphere_in_HSE06": {"s": 0.005, "p": 0.004, "d": 0.002}, "isotropic_a_MHz": {"HSE06": -48.5, "DD-PBE0": -48.3, "r²SCAN": -50.6, "PBEsol": -53.6}, "axial_b_MHz": {"HSE06": -2.89, "DD-PBE0": -2.9, "r²SCAN": -3.22, "PBEsol": -2.54}, "principal_values_in_HSE06_MHz": [-54.3, -46.7, -44.5], "axis_of_b_in_HSE06": "0.72 0.68 0.13"}], "agreement_between_methods": {"about": "Each is against HSE06. The overlap is 1 − Σ|s − s′|/Σ(|s| + |s′|) over all atoms, and is 1 where their spins are the same. The counts and the mean are over the shells above that have a principal value of 5 MHz or more in HSE06, and the mean is of the changes' sizes, in the principal value whose axis lies nearest to that of HSE06's largest. DD-PBE0 has nearly HSE06's share of exact exchange in this host, so their agreement is little test.", "DD-PBE0": {"overlap_of_the_atoms'_spins": 1.0, "shells_with_the_same_sign_of_a": "8 of 8", "same_strongest_shell": true, "mean_change_in_the_largest_principal_value_percent": 0}, "r²SCAN": {"overlap_of_the_atoms'_spins": 0.98, "shells_with_the_same_sign_of_a": "8 of 8", "same_strongest_shell": true, "mean_change_in_the_largest_principal_value_percent": 6}, "PBEsol": {"overlap_of_the_atoms'_spins": 0.95, "shells_with_the_same_sign_of_a": "8 of 8", "same_strongest_shell": true, "mean_change_in_the_largest_principal_value_percent": 11}}, "host_crystal": {"space_group": "P6_3/m", "primitive_cell_Å": ["0.0000 0.0000 -2.9061", "3.8027 -6.5865 0.0000", "-7.6055 0.0000 0.0000"], "supercell_matrix": [[0, 2, 1], [0, 1, -1], [-4, -1, 0]], "nearest_image_Å": 13.2}, "run_times": ["a rough start in PBEsol or PBEsol+U, an HSE06 relaxation, and the couplings in HSE06 and then in the three other methods, in VASP (167 atoms): 4,728 s on 16 vCPUs (AMD EPYC)."]}